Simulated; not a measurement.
{"fragment": "CH3CHCH3", "formula": "C3H7", "face": "NiAl(100)", "about": "Part of a network of reactions for the thermal atomic layer deposition of NiAl on itself. The slab was cut from the crystal at rev-vdW-DF2's lattice (a = 2.881 Å), and is 8.6 Å thick, with its lowest 57% of atoms held and Al outermost. In rev-vdW-DF2 its surface energy is 26% above that of the lowest face that was tried, (110), at chemical potentials midway between those of the film's equilibria with its two neighbouring solids. In rev-vdW-DF2's tests of this slab with Cl, CO and an adatom, a finer k-mesh than the energies' moved an energy of adsorption by up to 0.02 eV (1.4%), a wider cell (where the site was the same) by 0.007 eV (0.4%), and more held layers by 0.03 eV (1.9%), where the percentages are of those energies' mean size.", "method": "Plane-wave PAW DFT. rev-vdW-DF2 made the structures and vibrations, from starts that learned potentials proposed, and r²SCAN+rVV10, optB88-vdW and RPBE are single points on those structures. optB88-vdW is close kin to rev-vdW-DF2, so their agreement shows little, and RPBE has no dispersion, so it binds large fragments too weakly. A star marks what is adsorbed. Each fragment is alone in its cell on a clean face, where a film that grows is crowded and rough. Energies are electronic, with no zero-point energy unless they say so. The slab is Al48Ni36, with its lowest 48 atoms held, in a cell of 1.00 nm² by 25 Å, with a dipole correction. Its k-mesh is 2×2 shifted for structures and 3×3 shifted for energies, which are extrapolated from a Gaussian smearing of 0.2 eV. Each energy had a search for lower electronic states. rev-vdW-DF2's also tested for a magnet, and the other methods have spin only where it found one. Free molecules and solids were relaxed in rev-vdW-DF2 too, in cells and meshes of their own, and each method has one cutoff for them and the slab. Atoms count as bonded within 1.22 times the sum of their covalent radii plus 0.1 Å, and hollows of different stacking aren't told apart. Wavenumbers are with the slab held still, so by the reduced mass the stretch of a bond to one of its atoms is too low, by up to about half where that atom is much the lighter.", "search": "The learned potential PET-MAD relaxed 112 starts, which were made by docking it at random sites. It then tried 64 changes to the lowest. Another learned potential relaxed 144 more starts. DFT relaxed 2 of the proposed structures.", "known_errors": ["Against 9 binding energies of H, O and small molecules on Ru, Rh and Ir, derived from measurements, the mean absolute error was 0.33 eV (29% of the mean size) in rev-vdW-DF2, 0.49 (43%) in r²SCAN+rVV10, 0.33 (29%) in optB88-vdW and 0.29 (25%) in RPBE. In rev-vdW-DF2, all of them were too strong. RPBE's error is mostly that of NH₃ and two alkanes, which it binds too weakly or not at all. In rev-vdW-DF2, 7 differences between them of over 0.2 eV (0.61 on average) were 25% off, and 100% had the right sign. So rev-vdW-DF2 missed our pass mark (0.2 eV and 25%, with differences under 50% off and 85% right in sign). Trends between faces are barely tested. No measured case had a halogen, a precursor or a large ligand, or was on Mo or a compound.", "A random 75 early fragments were searched again, about three times as hard and from another seed. In rev-vdW-DF2 that found a state over 0.1 eV lower (3% of a mean formation energy) in 6 of them, by at most 0.8 eV. The larger ones among them had had about 50 to 65 starts on PET-MAD, where later ones have 112."], "first_starts_that_became_something_else_on_PET-MAD": {"CH3CHCH2* + H*": 3}, "formation_energy_eV": {"reaction": "3 CH4(g) → CH3CHCH3* + 2.5 H2(g)", "rev-vdW-DF2": 1.02, "r²SCAN+rVV10": 1.2, "optB88-vdW": 0.95, "RPBE": 1.92, "range": "0.97 eV, 76% of their mean size (0.25 eV without RPBE)", "signs": "agree"}, "in_rev-vdW-DF2": {"bonded": "C to 1 Al", "bonds_to_the_slab_Å": {"C5–Al(s)": [2.04]}, "own_bonds_Å": {"C1–C5": 1.53, "C5–C7": 1.53}, "bader_charge_e": -0.76, "bader_charges_e": {"C1": 0.02, "C5": -0.58, "C7": 0.02}, "work_function_eV": {"clean": 4.22, "with_it": 4.1}, "largest_move_of_a_slab_atom_Å": 0.25, "structure_Å": "C1 0.00 0.00 2.93; H2 -0.10 -0.16 4.02; H3 0.71 0.84 2.78; H4 0.48 -0.91 2.52; C5 -1.35 0.29 2.28; H6 -2.00 -0.61 2.43; C7 -2.03 1.47 2.96; H8 -3.05 1.65 2.58; H9 -1.46 2.41 2.81; H10 -2.12 1.32 4.05; Al(s) -1.28 0.42 0.25"}, "run_times": ["a search for a fragment's poses with the learned potential PET-MAD (94 atoms): 375 s on 16 vCPUs (AMD EPYC).", "relaxations with a learned potential, and not DFT (94 atoms): 15 s on one shared H100.", "rev-vdW-DF2 relaxation of a slab, 3 runs (84 to 94 atoms): 53 to 182 s each on 16 vCPUs (AMD EPYC, Intel Xeon).", "rev-vdW-DF2 single point on a slab, with a search for lower electronic states, 3 runs (84 to 94 atoms): 25 to 516 s each on 16 vCPUs (AMD EPYC, Intel Xeon).", "r²SCAN+rVV10 single point on a slab, with a search for lower electronic states, 2 runs (84 to 94 atoms): 174 to 214 s each on 16 vCPUs (AMD EPYC, Intel Xeon).", "optB88-vdW single point on a slab, with a search for lower electronic states, 2 runs (84 to 94 atoms): 37 to 83 s each on 16 vCPUs (AMD EPYC, Intel Xeon).", "RPBE single point on a slab, with a search for lower electronic states, 2 runs (84 to 94 atoms): 58 to 78 s each on 16 vCPUs (Intel Xeon).", "rev-vdW-DF2 force constants of an adsorbate by finite differences in the DFT code, 2 runs (94 atoms): 629 to 714 s each on 16 vCPUs (Intel Xeon)."]}